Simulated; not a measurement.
{"formula": "BaRu3O12", "space_group": "R3c", "property": "lattice thermal conductivity", "of": {"temperature_K": 300}, "method": {"name": "the phonons' Boltzmann equation by relaxation times, with three-phonon and isotope scattering but none by electrons or spins, and wave-like tunnelling between branches, on forces from r²SCAN", "program": "The DFT code and phono3py 4.13, with our own scripts for the force constants", "known_error": "In our tests near 300 K, some in PBEsol, crystals that were too anharmonic for this method or had imaginary modes came out at 0.3 to 4 times the measured value."}, "notes": ["The crystal is taken as perfectly ordered, and any mixing of its elements on one kind of site, as in a solid solution, would usually lower the conductivity, and greatly if their masses differ widely.", "An element's sites are numbered in the order in which the structure lists them.", "The supercells' electrons are smeared by 0.2 eV, which weakens any anomaly that comes from the Fermi surface.", "Wavevectors q are in the reciprocal axes of the conventional cell.", "The remaining notes are on the crystal's structure and ground state.", "Without a U, r²SCAN can turn an insulating oxide or halide with moments into a metal.", "r²SCAN can give a metal moments that are too large, or that the real one lacks, and can choose the wrong order."], "caution": "Some of these results are doubtful; see the notes after them.", "structure": {"cell": {"a": 8.869, "c": 31.232}, "sites": [["Ba", "6a", 0, 0, 0], ["Ru", "18b", 0.01, 0.318, 0.1051], ["O", "18b", 0.0273, 0.4727, 0.8175], ["O", "18b", 0.0686, 0.2346, 0.0629], ["O", "18b", 0.0915, 0.5375, 0.0978], ["O", "18b", 0.093, 0.5397, 0.4468]], "relaxed_in": "r²SCAN", "starting_structure": "a calculated one from the Alexandria database"}, "values": {"conductivity_W_per_m_K": null}, "ground_state": {"method": "r²SCAN", "program": "dft", "energy_above_hull_meV_per_atom": 123, "magnetic_order": "ferromagnetic", "kind_of_order_is_decided_in_this_method": false}, "notes_on_the_results": {"notes": ["The conductivity isn't settled, since the fitted force constants give imaginary phonons, among them one of 18i cm⁻¹ at q = (0, 1/3, 2/3) (in the Brillouin zone of R3c), with 53% of its kinetic energy on Ru and 46% on O (20% on O2 and 15% on O4), so the crystal may be unstable at 0 K in this method, though the error from the fit or the k-points can be as large in a soft mode.", "With the imaginary modes simply left out, phono3py gives 0.49 W/(m K) at 300 K, as a mean over directions, with principal values from 0.48 to 0.49. That is by relaxation times and tunnelling, and without four-phonon scattering. It may be far off, and counts as no value. In our test in DFT, five real crystals with modes of up to 110i cm⁻¹ came out at 0.3 to 1.9 times their measured conductivities.", "The forces are those of the ferromagnetic state that was calculated, at 0 K. Heat that the spins carry is left out, and so is their scattering of phonons. That scattering would lower the lattice's part, above all where the spins are disordered. In r²SCAN the crystal has no gap, or one of under 0.1 eV. Heat that electrons carry, which is most of a good metal's, is left out, and so is their scattering of phonons. In our test, InAs, InSb and black phosphorus, whose calculated gaps are under 0.1 eV, came within 13% of their measured conductivities. Cu, TiC and θ-TaN came within 15% of the lattice's part in published calculations that have that scattering, but W was 4 times as high. Al was about 2 to 3.5 times as high as published even without it. TiN, HfN, TaC and NbC, which were checked for their high values, were 4 to 9 times as high as published lattice parts.", "Its harmonic spectrum, by frozen waves, leaves it unsettled whether any mode is imaginary. The lowest came out at 14i cm⁻¹ at Γ.", "The remaining notes are on the crystal's structure and ground state.", "The magnetic order is undecided, since the lowest states are too close to rank with confidence.", "The ground state's Fermi level lies about 0.1 eV above a gap of about 2.6 eV, with 4 electrons between them for every 32 atoms."]}, "run_times": {"this_property": ["Drawing of randomly displaced supercells: 2 s on 4 vCPUs (AMD EPYC).", "r²SCAN single point, 43 runs (spin-polarised): from 2.4 min (96 atoms, 12 k-points) to 7.3 min (160 atoms, 12 k-points) on 16 vCPUs, summing to 3.3 h.", "r²SCAN single point, 9 runs (160 atoms, spin-polarised): from 4.6 min (12 k-points) to 9.2 min (18 k-points) on 32 vCPUs (AMD EPYC), summing to 53 min.", "phono3py, harmonic phonons, after a fit of force constants to given forces (32 atoms, 225 q-points): 2.7 min on 16 vCPUs (Intel Xeon).", "phono3py, phonon Boltzmann transport by relaxation times with three-phonon scattering, after a fit of force constants to given forces (32 atoms, 225 q-points): 4.0 min on 16 vCPUs (Intel Xeon).", "Together these used 83 vCPU-hours."]}}